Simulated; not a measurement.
{"formula": "BaAgAl2", "space_group": "R-3m", "property": "orbital make-up of the electronic states", "method": {"name": "r²SCAN, with Löwdin's projections of the states", "program": "our DFT code", "known_error": "In our tests on 61 crystals, our DFT code and VASP agreed within 0.05 eV on a centre and 1 point on a share nine times in ten, but another choice of orbitals often changes a share by 10 to 60% of itself, and typically moves a centre by 0.1 eV, or by 0.3 for an early metal's d and 0.7 for a metal's p."}, "notes": ["Our DFT code projects the states on free atoms' orbitals, made orthogonal by Löwdin's method, and our own script averages over energy, so counts and shares are approximate.", "A shell's centre is the mean energy of the middle 80% of its filled states, over all its element's atoms, and its marks are the means around their 10% and 90% points. Its count includes its share of the bonds, so a formally empty shell has one too.", "Energies are from the Fermi level, and states are counted down to −12 eV, or −17 for Ba 5p and Al 3p. A shell may have gaps between its marks, so its centre is a mean and needn't be a level. Weight in a distant band can pull a mark far out, and the centre too.", "Densities of states are of both spins, and are converged to about 5%, except beside narrow peaks and in dips. Those at the Fermi level are averaged over about 0.1 eV, so beside a steep edge they take in its tail.", "The rest of the states lies in shells that aren't named, such as most elements' outer s, or in no orbital, as between the atoms. Most metals' empty p shells aren't projected on, so their neighbours' counts and shares take in part of that weight.", "The empty d shell of Ba is projected on for the shares, and not for the counts.", "The d shell of Ba is wide enough to take in part of the neighbours' states, so its weight at the Fermi level can be too high.", "These states are calculated without spin–orbit coupling, which would split Ba 5p."], "caution": "The crystal's structure or ground state is in some doubt; see the notes after the results.", "values": {"filled_shells": {"Ba 5p": {"electrons_per_atom": 6.0, "centre_eV": -14.0, "lower_mark_eV": -14.2, "upper_mark_eV": -13.9}, "Ag 4d": {"electrons_per_atom": 9.7, "centre_eV": -5.71, "lower_mark_eV": -6.6, "upper_mark_eV": -4.9}, "Al 3p": {"electrons_per_atom": 2.6, "centre_eV": -2.53, "lower_mark_eV": -6.8, "upper_mark_eV": -0.4}}, "states_at_the_fermi_level_per_eV_per_atom": 0.43, "mean_states_per_eV_per_atom_in_ranges_from_the_fermi_level": {"−1.5 to 0 eV": 0.52, "−0.3 to 0 eV": 0.42, "0 to 0.3 eV": 0.56, "0 to 1.5 eV": 0.46}, "shares_at_the_fermi_level_percent": {"Al 3p": 45, "Ba 5d": 38, "Ag 4d": 3, "the rest": 14}, "states_at_the_fermi_level_per_eV_per_atom_of_its_element": {"Ba 5d": 0.66, "Ag 4d": 0.049, "Al 3p": 0.38}}, "structure": {"cell": {"a": 4.484, "c": 18.632}, "sites": [["Ba", "3a", 0, 0, 0], ["Ag", "3b", 0, 0, 0.5], ["Al", "6c", 0, 0, 0.1976]], "relaxed_in": "r²SCAN", "starting_structure": "a calculated one from the Alexandria database"}, "ground_state": {"method": "r²SCAN", "program": "our DFT code", "energy_above_hull_meV_per_atom": 62, "magnetic_order": "ferromagnetic"}, "notes_on_the_results": {"notes": ["Within 1.5 eV of the Fermi level the density of states, per eV and atom and averaged over about 0.1 eV, is highest (0.62) at −0.55 eV. It stays above half of that from −1.98 to +1.23 eV, which reaches beyond those 1.5 eV. Within 1.5 eV of the Fermi level it is lowest (0.26) at the upper end of that range.", "The remaining notes are on the crystal's structure and ground state.", "DFT often gives a metal weak moments that the real one lacks, so this one's may not be real."]}, "run_times": {"this_property": ["Our DFT code, r²SCAN single point with density of states, 2 runs (4 atoms, 9×9×9 k-mesh, 17×17×17 k-mesh for the density of states, spin-polarised): 19 to 36 s each on 16 vCPUs (Intel Xeon).", "Of these, the runs added for the analysis of the shells (methods run: r²SCAN) used 5.1 vCPU-minutes.", "Of these, the runs added for the analysis of the Fermi level (methods run: r²SCAN) used 9.6 vCPU-minutes.", "A calculation may also rest on runs that weren't added for it."]}}